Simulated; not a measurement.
{"formula": "C3H5NS2", "space_group": "P-1", "property": "band gap", "method": {"name": "HSE06, without phonons or spin–orbit coupling, but for the values that name the coupling", "program": "dft", "known_error": ""}, "notes": ["Coordinates of k are in the reciprocal axes of the conventional cell."], "values": {"band_gap_eV": 3.83, "gap_type": "direct", "valence_top_at": "zone-boundary point k = (0.5, 0.5, 0.5)", "conduction_bottom_at": "zone-boundary point k = (0.5, 0.5, 0.5)", "least_direct_gap_eV": 3.83, "band_gap_with_spin_orbit_eV": 3.83}, "structure": {"cell": {"a": 5.376, "b": 6.393, "c": 7.531, "alpha": 84.6, "beta": 75.59, "gamma": 71.93}, "sites": [["C", "2i", 0.0727, 0.1558, 0.2299], ["C", "2i", 0.1089, 0.4611, 0.6996], ["C", "2i", 0.3083, 0.2408, 0.125], ["H", "2i", -0.002, 0.0821, 0.1367], ["H", "2i", 0.1354, 0.0308, 0.3324], ["H", "2i", 0.3132, 0.6819, 0.5929], ["H", "2i", 0.3544, 0.2138, 0.9781], ["H", "2i", 0.4876, 0.1643, 0.1778], ["N", "2i", 0.1425, 0.6589, 0.68], ["S", "2i", 0.2043, 0.536, 0.1621], ["S", "2i", 0.3307, 0.2275, 0.6079]], "relaxed_in": "r²SCAN+rVV10", "starting_structure": "a measured one from the Crystallography Open Database"}, "ground_state": {"method": "r²SCAN+rVV10", "program": "dft", "energy_above_hull_meV_per_atom": 147, "band_gap_eV": 3.04, "magnetic_order": "none"}, "notes_on_the_results": {"notes": ["Spin–orbit coupling doesn't change the gap in r²SCAN on this structure, and so is taken not to change HSE06's."]}, "run_times": {"this_property": ["HSE06 single point with band energies (22 atoms, 24 k-points, bands at 4 k-points): 11 s on 16 vCPUs (AMD EPYC).", "r²SCAN single point (22 atoms, 48 k-points): 10 s on 4 vCPUs (AMD EPYC).", "r²SCAN single point (22 atoms, 168 k-points): 8 s on 16 vCPUs (AMD EPYC).", "r²SCAN single point with band energies (22 atoms, 48 k-points, bands at 156 k-points): 7 s on 16 vCPUs (AMD EPYC).", "r²SCAN single point with band energies (22 atoms, 48 k-points, bands at 7 k-points): 8 s on 4 vCPUs (AMD EPYC).", "r²SCAN+SOC single point with band energies (22 atoms, 48 k-points, with a search for the band edges over many further k-points): 12 s on 16 vCPUs (AMD EPYC).", "Together these used 11 vCPU-minutes.", "Of these, the runs added for a study of the band edges with spin–orbit coupling (methods run: r²SCAN, r²SCAN+SOC) used 8.4 vCPU-minutes.", "A calculation may also rest on runs that weren't added for it."]}}